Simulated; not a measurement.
{"fragment": "Al(C2H5)I2", "formula": "AlC2H5I2", "face": "θ-CuAl₂(101)", "about": "Part of a network of reactions for the thermal atomic layer deposition of CuAl2 on itself. The slab was cut from the crystal at rev-vdW-DF2's lattice (a = 6.044, c = 4.870 Å), and is 6.3 Å thick, with its lowest 42% of atoms held and Al and Cu outermost. In rev-vdW-DF2 its surface energy is 20% above that of the lowest face that was tried, (001), at chemical potentials midway between those of the film's equilibria with its two neighbouring solids. In rev-vdW-DF2's tests of this slab with Cl, CO and an adatom, a finer k-mesh than the energies' moved an energy of adsorption by up to 0.03 eV (2.5%), a wider cell (where the site was the same) by 0.01 eV (1.1%), and more held layers by 0.11 eV (10.4%), where the percentages are of those energies' mean size. By rev-vdW-DF2's static energies this ending would take up more Al even at the film's Al-poor limit, so a lone fragment here binds to a face that would probably be partly covered. The film is taken to be this form of the crystal, though it may grow in another, or be amorphous.", "method": "Plane-wave PAW DFT. rev-vdW-DF2 made the structures and vibrations, from starts that learned potentials proposed, and r²SCAN+rVV10, optB88-vdW and RPBE are single points on those structures. optB88-vdW is close kin to rev-vdW-DF2, so their agreement shows little, and RPBE has no dispersion, so it binds large fragments too weakly. A star marks what is adsorbed. Each fragment is alone in its cell on a clean face, where a film that grows is crowded and rough. Energies are electronic, with no zero-point energy unless they say so. The slab is Al48Cu24, with its lowest 30 atoms held, in a cell of 1.41 nm² by 25 Å, with a dipole correction. Its k-mesh is 2×2 shifted for structures and 3×3 shifted for energies, which are extrapolated from a Gaussian smearing of 0.2 eV. Each energy had a search for lower electronic states. rev-vdW-DF2's also tested for a magnet, and the other methods have spin only where it found one. Free molecules and solids were relaxed in rev-vdW-DF2 too, in cells and meshes of their own, and each method has one cutoff for them and the slab. Atoms count as bonded within 1.22 times the sum of their covalent radii plus 0.1 Å, and hollows of different stacking aren't told apart. Wavenumbers are with the slab held still, so by the reduced mass the stretch of a bond to one of its atoms is too low, by up to about half where that atom is much the lighter.", "search": "The learned potential PET-MAD relaxed 112 starts, which were made by docking it at random sites. It then tried 96 changes to the lowest. Another learned potential relaxed 144 more starts. DFT relaxed 5 of the proposed structures.", "known_errors": ["Against 9 binding energies of H, O and small molecules on Ru, Rh and Ir, derived from measurements, the mean absolute error was 0.33 eV (29% of the mean size) in rev-vdW-DF2, 0.49 (43%) in r²SCAN+rVV10, 0.33 (29%) in optB88-vdW and 0.29 (25%) in RPBE. In rev-vdW-DF2, all of them were too strong. RPBE's error is mostly that of NH₃ and two alkanes, which it binds too weakly or not at all. In rev-vdW-DF2, 7 differences between them of over 0.2 eV (0.61 on average) were 25% off, and 100% had the right sign. So rev-vdW-DF2 missed our pass mark (0.2 eV and 25%, with differences under 50% off and 85% right in sign). Trends between faces are barely tested. No measured case had a halogen, a precursor or a large ligand, or was on Mo or a compound.", "In all 26 whole reactions that were checked against tabulated enthalpies (of metal halides, carbonyls and RuO₄), all four methods put the way from the gaseous precursor to the film too far uphill, by a mean 1.6 to 1.9 eV a molecule (47% to 57% of the mean size). Their spread doesn't show this error, and how it's shared among the steps is unknown.", "A random 75 early fragments were searched again, about three times as hard and from another seed. In rev-vdW-DF2 that found a state over 0.1 eV lower (3% of a mean formation energy) in 6 of them, by at most 0.8 eV. The larger ones among them had had about 50 to 65 starts on PET-MAD, where later ones have 112."], "first_starts_that_became_something_else_on_PET-MAD": {"Al(C2H5)I* + I*": 33, "Al(C2H5)* + 2 I*": 7, "AlI2* + C2H5*": 1, "Al* + C2H5* + 2 I*": 1, "others": 1}, "adsorption_energy_eV": {"reaction": "Al(C2H5)I2(g) → Al(C2H5)I2*", "rev-vdW-DF2": -1.84, "r²SCAN+rVV10": -2.08, "optB88-vdW": -1.87, "RPBE": -0.77, "range": "1.31 eV, 80% of their mean size (0.24 eV without RPBE)", "signs": "agree"}, "formation_energy_eV": {"reaction": "Al(solid) + 2 CH4(g) + 2 HI(g) → Al(C2H5)I2* + 2.5 H2(g)", "rev-vdW-DF2": -2.38, "r²SCAN+rVV10": -2.54, "optB88-vdW": -2.63, "RPBE": -1.09, "range": "1.54 eV, 71% of their mean size (0.25 eV without RPBE)", "signs": "agree"}, "desorption": {"about": "Whole, by detailed balance with an ideal gas, assuming that every collision sticks with no barrier, on 15 sites a nm². It may react sooner. The adsorbate's atoms vibrate harmonically on a rigid slab, with imaginary modes and those under 50 cm⁻¹ raised to that, which understates the entropy of what is loosely bound.", "°C": [200, 300, 400], "rev-vdW-DF2_zero_point_change_on_adsorbing_eV": -0.0, "free_energy_of_adsorption_at_10_Pa_eV": {"rev-vdW-DF2": [-0.48, -0.21, 0.06], "r²SCAN+rVV10": [-0.72, -0.45, -0.18], "optB88-vdW": [-0.51, -0.24, 0.03], "RPBE": [0.59, 0.86, 1.13]}, "log10_rate_constant_per_s": {"rev-vdW-DF2": [-1.4, 1.8, 4.1], "r²SCAN+rVV10": [-4.0, -0.3, 2.3], "optB88-vdW": [-1.8, 1.5, 3.8], "RPBE": [10.0, 11.2, 12.1], "range": [14.0, 11.5, 9.8], "range_without_RPBE": [2.6, 2.1, 1.8]}}, "in_rev-vdW-DF2": {"bonded": "Al to 1 Al and 1 Cu; I to 1 Al (×2)", "bonds_to_the_slab_Å": {"Al1–Cu(s)": [2.36], "Al1–Al(s)": [3.16], "I9–Al(s)": [3.06], "I10–Al(s)": [2.69]}, "own_bonds_Å": {"Al1–C2": 1.98, "C2–C5": 1.53, "Al1–I9": 2.68, "Al1–I10": 2.96}, "bader_charge_e": -0.18, "bader_charges_e": {"Al1": 1.87, "C2": -0.65, "C5": 0.03, "I9": -0.69, "I10": -0.68}, "work_function_eV": {"clean": 4.6, "with_it": 4.55}, "d_band_centre_of_the_bonded_atoms_when_clean_eV": -3.3, "largest_move_of_a_slab_atom_Å": 0.25, "wavenumbers_cm-1": "11 18 23 35 49 54 74 81 103 119 178 214 258 267 581 606 896 926 980 1149 1208 1357 1388 1432 1449 2904 2918 2952 2967 2981", "poses_and_their_eV_above_it_on_the_structures_mesh": [["Al to 1 Al and 1 Cu; I to 1 Al (×2)", 0.0], ["Al to 1 Cu; I to 1 Al (×2)", 0.03]], "structure_Å": "Al1 0.00 0.00 1.97; C2 0.67 1.14 3.44; H3 1.77 1.14 3.36; H4 0.43 0.65 4.39; C5 0.13 2.57 3.41; H6 0.53 3.18 4.24; H7 0.40 3.09 2.47; H8 -0.97 2.60 3.48; I9 -2.40 -1.02 2.59; I10 1.79 -2.30 2.47; Cu(s) 0.18 0.23 -0.37; Al(s) 1.79 -1.56 -0.11; Al(s) -4.04 -1.42 0.03"}, "doubts": ["Some of these results are doubtful; see the notes after them."], "notes_on_the_results": {"doubts": ["In DFT 2 of its 5 starts didn't stay whole, and the lowest of those became Al(C2H5)I* + I*, so this minimum may be a high and short-lived one, whose energy is no guide to how strongly the face binds it."]}, "run_times": ["a search for a fragment's poses with the learned potential PET-MAD (82 atoms): 703 s on 16 vCPUs (AMD EPYC).", "relaxations with a learned potential, and not DFT (82 atoms): 38 s on one shared H100.", "rev-vdW-DF2 relaxation of a slab, 6 runs (72 to 82 atoms): 53 to 685 s each on 16 vCPUs (AMD EPYC, Intel Xeon).", "rev-vdW-DF2 single point on a slab, with a search for lower electronic states, 4 runs (72 to 82 atoms): 18 to 460 s each on 16 vCPUs (AMD EPYC, Intel Xeon).", "r²SCAN+rVV10 single point on a slab, with a search for lower electronic states, 2 runs (72 to 82 atoms): 322 to 350 s each on 16 vCPUs (Intel Xeon).", "optB88-vdW single point on a slab, with a search for lower electronic states, 2 runs (72 to 82 atoms): 32 to 73 s each on 16 vCPUs (AMD EPYC, Intel Xeon).", "RPBE single point on a slab, with a search for lower electronic states, 2 runs (72 to 82 atoms): 27 to 59 s each on 16 vCPUs (AMD EPYC).", "rev-vdW-DF2 force constants of an adsorbate by finite differences in the DFT code, 2 runs (82 atoms): 428 to 464 s each on 16 vCPUs (AMD EPYC)."]}